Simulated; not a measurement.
{"material": "amorphous SiO₂/largely crystalline HfO₂ with an oxide layer of 75% Ge and 25% Sc", "family": "dipole layers between amorphous silica and largely crystalline hafnia", "design": {"dopant": "Ge", "codopant": "Sc", "share": 25}, "added_cations_1e14_per_cm2": {"Ge": 5.44, "Sc": 1.81}, "method": "Learned potentials made this structure. NEP89 quenched the two films, and PET-MAD relaxed them, and then, with every mass set to 25 u, melted the middle of the stack at 5000 K, held it at 3200 K for 4.5 ps, cooled it to 1400 K in 9 ps and then to 100 K, and relaxed it. r²SCAN at 500 eV (PAW, Γ point, dipole correction) then relaxed it for up to 12 steps, towards 0.12 eV/Å. Atoms tagged 0 stayed where the potentials put them, and those tagged 2 moved as one body. The undoped stacks' and crystalline oxides' values were calculated beforehand in the DFT code, with the same PAW files. A threshold shift is the vacuum step of a blank, which is the same stack with a layer of HfO₂, less this stack's.", "check_against_measurements": "This method missed its check: for six elements, differences between mean shifts were 0.32 V off, where 0.25 was allowed and predicting no change gives 0.44. That supports a large change's direction, and not its size. The other quantities are unchecked. No measured shift was compared for Ge. Measured with Sc alone, in other stacks: −0.05 V for a whole film of its oxide, with fixed charge taken out (Adachi et al., ECS Transactions 11(4), 157, 2007).", "limits": "There is no silicon channel, gate metal or fixed charge, and the layer was put at the interface by hand. The potentials have no explicit long-range electrostatics. PET-MAD's energies favour large dipoles more than r²SCAN's do, so it probably exaggerates differences between layers. The slab's free faces can set its gap. The melt's height is fixed by an assumed volume for each oxide, which the added thickness mostly repeats.", "note": "This is one small glass. Its step scatters from glass to glass by 0.6 to 1.2 V, depending on the layer, so only the mean of many is a prediction. A state's shares are as the DFT code divides it among the atoms, and another division would give other shares.", "zero_of_the_shifts": "The blank only adds HfO₂ to HfO₂, which should shift nothing, yet its vacuum step lies 0.26 ± 0.05 V from that of the stack with no layer, for an unknown cause. So the zero of these shifts is unsure by about that much, and those from the blank were mostly more negative than the measured ones. This layer's mean shift is negative from the blank and positive from the stack with no layer, so the calculation doesn't show which way it moves a threshold.", "threshold_shift_of_all_cells_V": {"mean": -0.176, "standard_error": 0.079, "cells": 125, "mean_from_the_stack_with_no_layer": 0.093}, "r2SCAN": {"vacuum_step_hafnia_less_silica_eV": -3.243, "slab_gap_eV": 3.135, "highest_filled_state_shares": {"O": 0.96, "Si": 0.03, "Hf": 0.0, "Sc": 0.01, "Ge": 0.0}, "lowest_empty_state_shares": {"O": 0.41, "Si": 0.0, "Hf": 0.58, "Sc": 0.0, "Ge": 0.01}, "threshold_shift_V": 1.724, "largest_force_left_eV_per_angstrom": 0.068, "dopants": {"Ge": {"effective_coordination_number": 4.18, "oxygen_bond_angstrom": 1.77, "share_of_its_oxygens_on_Si": 0.36, "share_of_its_oxygens_on_Hf": 0.45}, "Sc": {"effective_coordination_number": 4.16, "oxygen_bond_angstrom": 2.034, "share_of_its_oxygens_on_Si": 0.56, "share_of_its_oxygens_on_Hf": 0.33}}, "Si_O_Si_bridges": 41, "oxygens_on_one_Si": 14, "O_O_bonds": 0}, "structure_from_the_learned_potentials": {"cell_angstrom": [10.5, 10.5, 29.0], "elements": "O Si O Si O O O Si O O Si Si O O Si Si O Si O Si O O O O O O Si O O Si Si O Si O O O O O O O O O Si O Si Si Si Si O O O O O O O O Si Si O O O O Si Si O O Si O O O O Si O O Hf O Hf O O O O O O O Hf Hf O Hf O O O O O O O O O O O Hf O Hf O O O Hf Hf O Hf O Hf O O O O Hf O O O O O Hf Hf Hf O Hf O Hf O O O O O Hf Hf O Hf Hf Hf O Hf O Hf O O O Sc O O Ge O O O O Ge Ge Sc Ge O O O O O Ge O Ge O", "tags": "10011010111001110001011000111001110010000001100101111000100010110011111012112111111111122212211122222221211122212221212122211111222121122221112211111111111111111111111", "positions_angstrom": [[1.016, 6.304, 16.257], [8.084, 5.656, 6.558], [2.458, 1.23, 7.755], [0.765, 1.303, 11.779], [4.146, 6.266, 9.912], [4.621, 7.228, 5.464], [2.509, 3.198, 9.756], [8.967, 0.831, 7.143], [6.857, 8.211, 18.045], [6.213, 8.262, 10.658], [2.793, 3.412, 11.324], [7.81, 8.662, 6.76], [7.625, 8.585, 8.393], [8.518, 7.176, 10.427], [3.2, 6.448, 11.237], [6.765, 9.344, 9.572], [8.011, 5.58, 8.187], [2.859, 3.557, 5.726], [8.404, 7.239, 6.232], [7.252, 7.259, 11.447], [5.014, 1.647, 7.201], [8.389, 9.758, 15.88], [9.607, 1.454, 11.733], [6.356, 9.006, 6.128], [0.539, 3.223, 7.923], [4.599, 8.04, 7.927], [5.724, 2.284, 11.257], [8.909, 4.65, 10.418], [6.008, 0.941, 12.117], [5.016, 5.669, 5.878], [3.93, 6.607, 8.353], [7.646, 10.382, 10.517], [1.244, 7.387, 9.198], [2.804, 4.956, 11.752], [9.648, 1.973, 6.194], [4.716, 5.544, 7.456], [1.189, 0.865, 10.25], [10.43, 6.488, 8.911], [6.643, 5.344, 5.794], [5.637, 10.237, 8.717], [2.336, 6.854, 8.111], [2.965, 3.714, 7.337], [6.07, 1.26, 8.348], [6.963, 3.2, 11.654], [2.699, 0.279, 16.773], [10.417, 3.417, 6.404], [4.815, 8.59, 6.398], [9.895, 6.773, 15.978], [9.85, 0.458, 8.437], [9.94, 9.572, 10.834], [0.743, 4.872, 13.859], [1.589, 2.657, 12.117], [1.823, 7.161, 10.699], [3.967, 4.629, 5.131], [7.546, 1.38, 7.701], [0.984, 8.976, 9.003], [8.858, 10.477, 11.644], [3.644, 0.997, 6.613], [3.87, 9.921, 6.182], [9.304, 4.615, 6.174], [4.258, 2.812, 11.681], [1.226, 3.705, 5.422], [8.985, 5.973, 9.45], [7.827, 4.527, 11.64], [8.76, 9.914, 6.355], [3.258, 1.998, 5.366], [0.228, 10.235, 9.578], [3.886, 7.299, 12.395], [5.817, 2.155, 9.653], [6.725, 5.726, 11.53], [1.129, 0.162, 12.843], [2.073, 2.758, 8.289], [4.841, 7.719, 15.961], [3.128, 9.105, 22.048], [9.842, 3.886, 19.576], [8.277, 7.816, 20.29], [1.375, 7.991, 22.333], [1.786, 3.336, 15.971], [6.137, 1.744, 14.828], [3.196, 3.899, 18.951], [1.424, 0.347, 15.761], [0.861, 5.35, 19.682], [4.97, 2.604, 20.178], [3.958, 10.363, 13.625], [2.967, 1.798, 19.674], [2.873, 5.719, 19.895], [7.947, 10.454, 19.356], [10.126, 0.078, 23.436], [8.374, 4.176, 23.862], [4.873, 4.175, 23.869], [4.486, 0.16, 19.513], [8.377, 1.37, 23.811], [1.378, 9.43, 23.86], [4.225, 0.591, 16.324], [6.194, 2.04, 17.948], [10.199, 9.073, 19.191], [10.125, 9.106, 22.047], [8.374, 9.428, 23.862], [4.875, 6.618, 23.812], [3.127, 5.325, 23.438], [10.122, 1.328, 21.851], [3.128, 0.075, 23.439], [1.372, 6.62, 23.805], [8.468, 2.525, 20.224], [1.371, 1.371, 23.808], [10.322, 0.46, 19.811], [10.072, 7.047, 19.618], [9.974, 0.714, 17.872], [6.626, 0.076, 23.438], [3.128, 3.856, 22.047], [8.374, 2.74, 22.336], [1.095, 2.509, 20.2], [6.622, 3.857, 22.048], [3.127, 1.329, 21.856], [4.876, 9.426, 23.865], [0.304, 2.116, 16.501], [6.62, 6.579, 21.856], [6.263, 9.399, 14.176], [6.623, 9.107, 22.046], [3.309, 5.695, 15.308], [10.125, 6.578, 21.852], [8.374, 7.991, 22.336], [6.624, 5.325, 23.44], [2.894, 7.327, 16.404], [4.913, 8.023, 20.221], [8.666, 9.366, 17.755], [9.563, 7.397, 17.486], [6.356, 1.012, 19.738], [1.378, 4.178, 23.862], [3.127, 6.579, 21.854], [4.879, 1.369, 23.814], [9.702, 2.638, 14.956], [8.377, 6.617, 23.806], [3.178, 8.958, 19.505], [6.579, 6.792, 19.671], [10.126, 3.854, 22.047], [4.875, 7.989, 22.337], [1.377, 2.74, 22.334], [10.126, 5.326, 23.435], [1.819, 10.499, 19.949], [5.167, 3.979, 18.496], [9.941, 7.942, 14.814], [4.874, 2.738, 22.339], [6.624, 1.331, 21.854], [8.622, 5.485, 19.502], [2.771, 9.3, 17.505], [4.309, 8.447, 13.878], [6.198, 5.768, 17.764], [2.423, 8.429, 14.825], [9.641, 4.26, 14.33], [1.619, 7.737, 20.256], [4.692, 3.568, 16.589], [8.802, 9.994, 13.209], [7.707, 7.677, 12.91], [8.003, 8.76, 14.335], [6.351, 7.182, 16.655], [0.815, 9.507, 14.279], [5.565, 0.473, 13.719], [2.317, 1.471, 17.811], [7.57, 7.281, 15.463], [8.583, 4.6, 13.051], [10.079, 3.423, 17.767], [3.201, 6.976, 18.417], [1.808, 4.87, 15.234], [5.028, 5.397, 19.965], [5.302, 1.98, 16.325], [9.232, 5.332, 15.672]]}, "structure_after_r2SCAN": {"cell_angstrom": [10.5, 10.5, 29.0], "elements": "O Si O Si O O O Si O O Si Si O O Si Si O Si O Si O O O O O O Si O O Si Si O Si O O O O O O O O O Si O Si Si Si Si O O O O O O O O Si Si O O O O Si Si O O Si O O O O Si O O Hf O Hf O O O O O O O Hf Hf O Hf O O O O O O O O O O O Hf O Hf O O O Hf Hf O Hf O Hf O O O O Hf O O O O O Hf Hf Hf O Hf O Hf O O O O O Hf Hf O Hf Hf Hf O Hf O Hf O O O Sc O O Ge O O O O Ge Ge Sc Ge O O O O O Ge O Ge O", "tags": "10011010111001110001011000111001110010000001100101111000100010110011111012112111111111122212211122222221211122212221212122211111222121122221112211111111111111111111111", "positions_angstrom": [[0.411, 6.417, 16.24], [8.084, 5.656, 6.558], [2.458, 1.23, 7.755], [0.662, 1.324, 11.78], [4.099, 6.245, 9.917], [4.621, 7.228, 5.464], [2.478, 3.18, 9.768], [8.967, 0.831, 7.143], [6.144, 8.248, 17.946], [6.083, 8.241, 10.541], [2.729, 3.403, 11.336], [7.81, 8.662, 6.76], [7.625, 8.585, 8.393], [8.444, 7.162, 10.448], [3.136, 6.424, 11.223], [6.723, 9.328, 9.535], [8.011, 5.58, 8.187], [2.859, 3.557, 5.726], [8.404, 7.239, 6.232], [7.072, 7.226, 11.341], [5.014, 1.647, 7.201], [7.866, 9.768, 15.795], [9.5, 1.454, 11.708], [6.356, 9.006, 6.128], [0.539, 3.223, 7.923], [4.599, 8.04, 7.927], [5.653, 2.28, 11.239], [8.868, 4.655, 10.411], [5.939, 0.952, 12.129], [5.016, 5.669, 5.878], [3.93, 6.607, 8.353], [7.555, 10.36, 10.522], [1.24, 7.389, 9.181], [2.731, 4.946, 11.767], [9.648, 1.973, 6.194], [4.716, 5.544, 7.456], [1.141, 0.844, 10.289], [10.43, 6.488, 8.911], [6.643, 5.344, 5.794], [5.637, 10.237, 8.717], [2.336, 6.854, 8.111], [2.965, 3.714, 7.337], [6.07, 1.26, 8.348], [6.918, 3.169, 11.615], [1.971, 0.363, 16.686], [10.417, 3.417, 6.404], [4.815, 8.59, 6.398], [9.275, 6.794, 15.965], [9.85, 0.458, 8.437], [9.871, 9.568, 10.821], [0.303, 4.852, 13.874], [1.513, 2.66, 12.126], [1.772, 7.145, 10.691], [3.967, 4.629, 5.131], [7.546, 1.38, 7.701], [0.984, 8.976, 9.003], [8.769, 10.471, 11.607], [3.644, 0.997, 6.613], [3.87, 9.921, 6.182], [9.304, 4.615, 6.174], [4.197, 2.808, 11.704], [1.226, 3.705, 5.422], [8.972, 5.989, 9.449], [7.67, 4.554, 11.515], [8.76, 9.914, 6.355], [3.258, 1.998, 5.366], [0.202, 10.22, 9.579], [3.774, 7.293, 12.402], [5.75, 2.148, 9.644], [6.536, 5.696, 11.286], [0.925, 0.199, 12.887], [2.073, 2.758, 8.289], [4.216, 7.853, 15.874], [2.279, 9.179, 21.989], [8.998, 3.956, 19.505], [7.436, 7.88, 20.241], [0.526, 8.064, 22.274], [1.011, 3.469, 16.174], [5.631, 1.732, 14.883], [2.37, 3.997, 18.86], [0.675, 0.422, 15.713], [0.031, 5.412, 19.619], [4.136, 2.702, 20.116], [3.623, 10.499, 13.433], [2.155, 1.89, 19.617], [2.059, 5.818, 19.804], [7.115, 10.552, 19.241], [9.277, 0.151, 23.377], [7.526, 4.249, 23.803], [4.024, 4.248, 23.81], [3.667, 0.249, 19.479], [7.528, 1.443, 23.752], [0.529, 9.503, 23.801], [3.481, 0.659, 16.191], [5.379, 2.127, 17.901], [9.364, 9.133, 19.2], [9.276, 9.179, 21.988], [7.525, 9.501, 23.803], [4.026, 6.692, 23.753], [2.278, 5.399, 23.379], [9.274, 1.402, 21.792], [2.279, 0.148, 23.38], [0.524, 6.693, 23.746], [7.597, 2.618, 20.182], [0.522, 1.444, 23.75], [9.518, 0.518, 19.769], [9.251, 7.101, 19.56], [9.234, 0.746, 17.839], [5.777, 0.149, 23.379], [2.279, 3.929, 21.988], [7.525, 2.813, 22.277], [0.265, 2.582, 20.148], [5.773, 3.93, 21.99], [2.278, 1.402, 21.797], [4.027, 9.5, 23.806], [-0.446, 2.163, 16.474], [5.771, 6.653, 21.797], [5.872, 9.408, 14.087], [5.774, 9.18, 21.987], [2.737, 5.747, 15.408], [9.276, 6.651, 21.793], [7.525, 8.064, 22.277], [5.775, 5.398, 23.381], [2.262, 7.475, 16.31], [4.092, 8.104, 20.168], [7.936, 9.425, 17.686], [8.875, 7.435, 17.449], [5.549, 1.108, 19.671], [0.529, 4.251, 23.803], [2.278, 6.652, 21.796], [4.03, 1.443, 23.755], [9.081, 2.664, 14.854], [7.528, 6.69, 23.747], [2.367, 9.048, 19.437], [5.754, 6.873, 19.583], [9.278, 3.927, 21.988], [4.027, 8.062, 22.278], [0.528, 2.813, 22.276], [9.278, 5.399, 23.376], [1.003, 10.576, 19.886], [4.329, 4.058, 18.378], [9.339, 7.928, 14.784], [4.026, 2.812, 22.28], [5.775, 1.404, 21.795], [7.792, 5.564, 19.427], [2.034, 9.398, 17.435], [3.798, 8.587, 13.806], [5.392, 5.835, 17.679], [1.856, 8.553, 14.716], [9.164, 4.306, 14.285], [0.8, 7.806, 20.197], [3.926, 3.589, 16.464], [8.636, 9.928, 13.172], [7.373, 7.658, 12.838], [7.58, 8.713, 14.26], [5.695, 7.208, 16.541], [0.164, 9.589, 14.174], [5.245, 0.508, 13.637], [1.598, 1.521, 17.76], [6.97, 7.256, 15.413], [8.231, 4.841, 12.992], [9.179, 3.402, 17.732], [2.42, 7.092, 18.36], [1.238, 4.929, 15.331], [4.202, 5.477, 19.871], [4.593, 2.019, 16.228], [8.7, 5.321, 15.655]]}, "run_times": ["melt and quench of 2 cells with the learned potential PET-MAD, 64 runs (167 atoms): 2,068 to 11,118 s each on 4 vCPUs (AMD EPYC, Intel Xeon).", "r²SCAN relaxation, 128 runs (167 atoms): 99 to 1,210 s each on 16 vCPUs (AMD EPYC, Intel Xeon).", "HSE06 single point, 4 runs (167 atoms): 429 to 736 s each on 16 vCPUs (AMD EPYC)."]}